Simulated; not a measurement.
{"formula": "CsRb3Ag2Bi2", "space_group": "Pm", "property": "relaxed structure and formation energy", "method": {"name": "r²SCAN+rVV10", "program": "our DFT code"}, "notes": ["A learned potential took the relaxation's first steps, and DFT finished it. No distortion of lower symmetry was looked for, except any that an order of spins or orbitals brings, so the crystal may be unstable against one.", "The values with spin–orbit coupling rest on a further run, with no atom moved. All the others leave it out. In our tests on six compounds, our DFT code and VASP differed by 0.01 eV per atom on average in the coupling's effect on the formation energy.", "The hull is built from a list of measured and predicted phases of these elements, in the same method. Most of those were relaxed by a learned potential and then loosely by DFT, which in a few left the potential's cell as it was.", "In our tests the cohesive energies of 22 transition metals missed by 0.4 eV per atom on average, and a compound carries its elements' errors in proportion.", "Without spin–orbit coupling, which lowers free atoms of Tl, Pb, Bi and Po, the cohesive energy is too high.", "A label such as Rb1 counts that element's sites, in the structure's order.", "The formation energy is relative to bcc Cs, bcc Rb, fcc Ag and rhombohedral Bi.", "Our list of phases has no other structure of this formula, so none was compared.", "The gap in r²SCAN+rVV10 is typically 20 to 30% too narrow, by our tests.", "With spin–orbit coupling a gap in r²SCAN+rVV10 is usually too narrow, so it needn't be nearer the real one than the gap without."], "values": {"formation_energy_eV_per_atom": -0.394, "energy_above_hull_meV_per_atom": 4, "cohesive_energy_eV_per_atom": 2.23, "band_gap_eV": 1.12, "gap_is_direct": false, "least_direct_gap_eV": 1.14, "density_g_per_cm3": 5.37, "volume_Å3_per_atom": 39.53, "magnetic_order": "none", "formation_energy_with_spin_orbit_eV_per_atom": -0.383, "band_gap_with_spin_orbit_eV": 0.85, "least_direct_gap_with_spin_orbit_eV": 1.06, "dimensions_of_bonding": 3, "is_polar": true, "nearest_neighbours_Å": {"Ag–Bi": 2.77, "Rb–Bi": 3.75, "Rb–Rb": 3.81, "Cs–Rb": 3.82}, "neighbours": {"Cs": "7 Rb at 3.82 to 4.85 Å, 4 Bi (1 at 3.89, 1 at 3.94 and 2 at 3.99 Å) and 4 Ag (2 at 3.90 and 2 at 4.03 Å)", "Rb1": "4 Bi (1 at 3.75, 1 at 3.77 and 2 at 3.80 Å), 3 Cs (1 at 3.82, 1 at 4.39 and 1 at 4.85 Å), 2 Ag at 3.89 Å and 4 Rb (2 at 4.13 and 2 at 4.26 Å) [2 more Ag at 4.50 Å]", "Rb2": "5 Rb at 3.81 to 4.82 Å, 4 Ag (2 at 3.82 and 2 at 4.09 Å), 4 Bi (1 at 3.86, 2 at 3.99 and 1 at 4.00 Å) and 2 Cs at 4.08 Å", "Rb3": "4 Bi (1 at 3.77, 1 at 3.78 and 2 at 3.79 Å), 5 Rb at 3.81 to 4.82 Å, 4 Ag (2 at 3.88 and 2 at 4.48 Å) and 2 Cs at 4.24 Å", "Ag": "2 Bi at 2.77 Å (179° apart), 2 Ag at 3.30 and 3.32 Å, 6 Rb at 3.82 to 4.50 Å and 2 Cs at 3.90 and 4.03 Å", "Bi1 and Bi2": "2 Ag at 2.77 Å (73 to 74° apart), 6 Rb at 3.75 to 4.00 Å and 2 Cs at 3.89 to 3.99 Å"}, "lowest_mixture_of_other_formulas": [{"formula": "Rb2AgBi", "space_group": "Cmcm", "share_of_atoms": 0.5, "formation_energy_eV_per_atom": -0.386, "structure_is_by_analogy": true}, {"formula": "CsRbAgBi", "space_group": "P2_1/m", "share_of_atoms": 0.5, "formation_energy_eV_per_atom": -0.41, "structure_is_from": "OQMD"}], "energy_above_that_mixture_meV_per_atom": 4}, "structure": {"cell": {"a": 6.792, "b": 6.621, "c": 7.305, "beta": 105.73}, "sites": [["Cs", "1a", 0, 0, 0], ["Rb", "1a", 0.3535, 0, 0.6723], ["Rb", "1b", 0.0645, 0.5, 0.3381], ["Rb", "1b", 0.7165, 0.5, 0.6692], ["Ag", "2c", 0.5384, 0.2504, 0.1713], ["Bi", "1a", 0.7851, 0, 0.442], ["Bi", "1b", 0.2859, 0.5, 0.9043]], "relaxed_in": "r²SCAN+rVV10", "before_relaxation": {"source": "a calculated one from the Open Quantum Materials Database", "space_group": "Pm", "cell": {"a": 7.03, "b": 6.693, "c": 7.178, "beta": 105.23}, "sites": [["Cs", "1a", 0, 0, 0], ["Rb", "1a", 0.3472, 0, 0.6555], ["Rb", "1b", 0.0457, 0.5, 0.3458], ["Rb", "1b", 0.7, 0.5, 0.6889], ["Ag", "2c", 0.5275, 0.2507, 0.1727], ["Bi", "1a", 0.7816, 0, 0.4431], ["Bi", "1b", 0.2668, 0.5, 0.9071]]}}, "notes_on_the_results": {"notes": ["No moments survive from a start with parallel spins.", "The band gap is indirect, from a point near k = (0.09, 0.28, −0.15) to Γ. At their nearest, the two edges' k-points lie 0.30 Å⁻¹ apart. The least direct gap lies at Γ. Here k is in the reciprocal axes of the conventional cell."], "on_the_method": {"known_error": "On compounds with a large volume per atom in our tests, it missed measured formation enthalpies by 0.06 eV per atom and volumes by 1.7% on average. Its competing phases and elements may have used any of our builds. Put on one zero, their energies agreed within 0.13 meV per atom in nine of ten, but about one magnetic run in fifty ended in another state."}}, "run_times": {"relaxation_and_ground_state": ["Our DFT code, r²SCAN+rVV10 single point, 2 runs (8 atoms): 17 s (3×3×3 k-mesh) and 27 s (30 k-points, spin-polarised) on 4 vCPUs (Intel Xeon).", "Our DFT code, r²SCAN+rVV10 relaxation (8 atoms, 30 k-points, 7 steps): 57 s on 4 vCPUs (Intel Xeon).", "Our DFT code, r²SCAN+rVV10 relaxation (8 atoms, 120 k-points, 5 steps): 31 s on 16 vCPUs (Intel Xeon).", "Our DFT code, r²SCAN+rVV10 single point with band energies (8 atoms, 30 k-points, bands at 85 k-points): 13 s on 16 vCPUs (Intel Xeon).", "Our DFT code, r²SCAN+rVV10 single point with band energies, 3 runs (8 atoms, 30 k-points): from 26 s (bands at 15 k-points) to 30 s (bands at 14 k-points) on 4 vCPUs (Intel Xeon), summing to 82 s.", "Our DFT code, r²SCAN+rVV10+SOC single point with band energies, 2 runs (8 atoms, 3×3×3 k-mesh): 8 s (bands at 14 k-points) and 11 s (with a search for the band edges over many further k-points) on 16 vCPUs.", "Together these used 29 vCPU-minutes."]}}